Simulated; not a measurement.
{"formula": "BaYVO4", "space_group": "Pnma", "property": "Bader charges", "method": {"name": "r²SCAN+U (U = 1 eV on V), with Bader's analysis of the density", "program": "our DFT code", "known_error": "In our tests on over 100 crystals, our DFT code's and VASP's mean charges of an element differed by 0.01 e in the median, and by about 0.3 e at most, in perchlorates, where our DFT code's match a calculation with all the electrons."}, "notes": ["Sites are numbered by element in the order of the structure's list, and are given only where an element's atoms differ by 0.05 e or more.", "A Bader charge is not an oxidation state: in a salt it's usually smaller, and in an alloy it also counts how the atoms share the space.", "Our own script averages the atoms' charges, and gives any maximum of the density on a bond between two like atoms of a non-metal or metalloid to those atoms.", "The remaining notes are on the crystal's structure and ground state.", "In our tests on oxides, the gap in r²SCAN with a U missed measured ones by 0.5 eV on average, and was about as often too wide as too narrow.", "r²SCAN+U can choose the wrong magnetic order, or give one to a crystal that really has none."], "caution": "The crystal's structure or ground state is in some doubt; see the notes after the results.", "values": {"mean_charges_e": {"Ba": 1.55, "Y": 2.18, "V": 1.88, "O": -1.4}, "charges_of_unlike_sites_e": {"O1": -1.41, "O2": -1.3, "O3": -1.44, "O4": -1.39, "O5": -1.42}, "mean_basin_volumes_Å3": {"Ba": 22.3, "Y": 12.1, "V": 8.2, "O": 13.4}}, "structure": {"cell": {"a": 13.157, "b": 5.719, "c": 10.222}, "sites": [["Ba", "4c", 0.0884, 0.25, 0.1048], ["Ba", "4c", 0.2881, 0.25, 0.8308], ["Y", "4c", 0.0841, 0.25, 0.4881], ["Y", "4c", 0.3595, 0.25, 0.1932], ["V", "4c", 0.03, 0.25, 0.7856], ["V", "4c", 0.3098, 0.25, 0.4798], ["O", "4c", 0.2128, 0.25, 0.325], ["O", "4c", 0.4122, 0.25, 0.6178], ["O", "8d", 0.0031, 0.0086, 0.6421], ["O", "8d", 0.1098, 0.0014, 0.8715], ["O", "8d", 0.2164, 0.0123, 0.5636]], "relaxed_in": "r²SCAN+U (U = 1 eV on V)", "starting_structure": "a guess, made by putting other elements into another crystal's structure, and relaxing or resizing it with learned potentials"}, "ground_state": {"method": "r²SCAN+U", "program": "our DFT code", "energy_above_hull_meV_per_atom": 0, "magnetic_order": "antiferromagnetic"}, "notes_on_the_results": {"notes": ["The remaining notes are on the crystal's structure and ground state.", "The lowest calculated mixture of competing phases rests on the fitted energy of V, with which that metal's compounds are usually off by 0.1 eV for each of its atoms, and seldom by over 0.3. Alloys and other metal-rich compounds of V are left out in r²SCAN+U, and one of them might lower the mixture."]}, "run_times": {"this_property": ["Our DFT code, r²SCAN+U single point with Bader charges (56 atoms, 60 k-points, spin-polarised): 6.3 min on 16 vCPUs (Intel Xeon)."]}}